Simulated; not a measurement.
{"formula": "Ba2AlSnS5", "space_group": "Cmc2_1", "property": "electric field gradients and quadrupole couplings", "method": {"name": "r²SCAN+rVV10", "program": "dft", "known_error": "In our tests on 74 crystals, none a known magnet or with a U, 83 quadrupole couplings lay typically 10% from the measured ones, but small ones can be far off, and in four salts with nearly degenerate d orbitals Fe's Mössbauer splittings were mostly 1.6 to 3 times too large."}, "notes": ["The gradients are for atoms at rest. Vzz is the tensor's principal value of largest size. A coupling is the size of eQVzz/h, for the isotope's tabulated quadrupole moment Q (Stone, IAEA, INDC(NDS)-0833, 2021). A site's number counts its element's sites in the structure's order.", "Spin–orbit coupling is left out, which can move the gradients at and beside Sn. In our tests it moved some heavy elements' by next to nothing, and Bi's in Bi₂Se₃ by over half.", "The gradients are those of the magnetic state, whose order, uneven filling of the orbitals or slight distortion can give a site a gradient or an asymmetry that the structure's symmetry forbids. Where it makes a site's atoms differ, the largest is given. An NQR line leaves out the hyperfine field of that order, which would split it."], "caution": "Some of these results are doubtful; see the notes after them.", "structure": {"cell": {"a": 4.007, "b": 17.996, "c": 12.853}, "sites": [["Ba", "4a", 0, 0.1134, 0], ["Ba", "4a", 0, 0.1308, 0.363], ["Al", "4a", 0, 0.4434, 0.2538], ["Sn", "4a", 0, 0.2097, 0.6547], ["S", "4a", 0, 0.0376, 0.6622], ["S", "4a", 0, 0.289, 0.0177], ["S", "4a", 0, 0.3208, 0.3032], ["S", "4a", 0, 0.3478, 0.6791], ["S", "4a", 0, 0.4971, 0.9045]], "relaxed_in": "r²SCAN+rVV10", "starting_structure": "a calculated one from the Alexandria database"}, "values": {"sites": {"Ba1": {"Vzz_1e21_V_per_m2": -9.7, "asymmetry": 0.06, "isotope": "137Ba", "quadrupole_coupling_size_MHz": 55.3, "highest_NQR_line_MHz": 27.7}, "Ba2": {"Vzz_1e21_V_per_m2": -3.7, "asymmetry": 0.93, "isotope": "137Ba", "quadrupole_coupling_size_MHz": 21.1, "highest_NQR_line_MHz": 12.0}, "Al": {"Vzz_1e21_V_per_m2": -1.34, "asymmetry": 0.69, "Vzz_axis": "at 12° to its shortest bond (to S)", "isotope": "27Al", "quadrupole_coupling_size_MHz": 4.76, "highest_NQR_line_MHz": 1.33}, "Sn": {"Vzz_1e21_V_per_m2": -7.31, "asymmetry": 0.35}, "S1": {"Vzz_1e21_V_per_m2": 7.78, "asymmetry": 0.09, "isotope": "33S", "quadrupole_coupling_size_MHz": 13.1, "highest_NQR_line_MHz": 6.54}, "S2": {"Vzz_1e21_V_per_m2": -9.23, "asymmetry": 0.6, "isotope": "33S", "quadrupole_coupling_size_MHz": 15.5, "highest_NQR_line_MHz": 8.19}, "S3": {"Vzz_1e21_V_per_m2": 1.03, "asymmetry": 0.86, "isotope": "33S", "quadrupole_coupling_size_MHz": 1.73, "highest_NQR_line_MHz": 0.965}, "S4": {"Vzz_1e21_V_per_m2": 11.0, "asymmetry": 0.23, "isotope": "33S", "quadrupole_coupling_size_MHz": 18.5, "highest_NQR_line_MHz": 9.31}, "S5": {"Vzz_1e21_V_per_m2": 5.43, "asymmetry": 0.29, "isotope": "33S", "quadrupole_coupling_size_MHz": 9.11, "highest_NQR_line_MHz": 4.62}}}, "ground_state": {"method": "r²SCAN+rVV10", "program": "dft", "energy_above_hull_meV_per_atom": 75, "magnetic_order": "antiferromagnetic", "kind_of_order_is_decided_in_this_method": false}, "notes_on_the_results": {"notes": ["By Löwdin's projections, Al's p orbital along the axis of Vzz holds 0.54 electrons, and the two across it 0.53 each on average. These counts move charge from anions to cations, so they compare only between sites with like neighbours, and to about 0.03 electron. In our tests an imbalance of under 0.2 electron followed the gradient poorly.", "At Ba1, Ba2, Sn, S1, S2, S3, S4 and S5, a coarser mesh of k-points may change the gradient by up to a quarter, or by 0.04 × 10²¹ V/m² where it is small.", "Where the asymmetry is near 1, Vzz's sign and axis say little.", "The remaining notes are on the crystal's structure and ground state.", "The magnetic order is undecided, since the lowest states are too close to rank with confidence. Only some starts reach its moments, and DFT often gives such a metal moments that the real one lacks, so this one's may not be real.", "The ground state's bands, in r²SCAN+rVV10, touch or overlap only slightly, and that functional can close a real gap."]}, "run_times": {"this_property": ["r²SCAN+rVV10 single point with electric field gradients, 2 runs (36 atoms, spin-polarised): 95 s (60 k-points) and 2.1 min (108 k-points) on 16 vCPUs (AMD EPYC).", "r²SCAN+rVV10 single point (36 atoms, 96 k-points, spin-polarised): 4.0 min on 16 vCPUs (AMD EPYC).", "Together these used 2.0 vCPU-hours."]}}